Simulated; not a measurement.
{"material": "amorphous Sc₀.₈Zr₀.₂O₁.₆ on monolayer WSe₂", "family": "amorphous insulators on monolayer channels", "design": {"channel": "WSe2", "host": "Sc", "guest": "Zr", "share": 0.2, "nitrogen": 0}, "what": "one periodic stack of amorphous Sc₀.₈Zr₀.₂O₁.₆ and monolayer WSe₂, with two interfaces", "formula": "Sc40W12Zr10H8O84Se24", "method": "A stack is periodic, with one perfect trigonal prismatic sheet of 12 formula units between the two faces of a film of the insulator. The film was melted and quenched alone by the learned potential PET-MAD, with every mass set to 25 u, and four hydrogens on each face, which extra anions balance (two H₂O in an oxide). Restraints kept it within 21 Å, the anions apart, and each hydrogen on an anion near its face. That potential, with D3's dispersion, laid the sheet on the film and set the stack's height. Then r²SCAN+rVV10 relaxed its atoms for up to about eight steps at Γ, and r²SCAN at one other k-point lined up the sheet and the film's middle by the potentials at their atoms. The insulator's edges are medians over 6 cells of the glass alone, which PET-MAD quenched and r²SCAN relaxed. They are from PBE0 with 1/ε∞ of exact exchange, in one snapshot of PET-MAD's zero-point and 300 K vibrations. The sheet is cut from the 2H crystal, as r²SCAN+rVV10 relaxes that. Its edges are the free sheet's in HSE06, each moved as spin–orbit coupling moves r²SCAN's. The code is our DFT code, but for the crystal, the spin–orbit shifts and the glass's ε∞, which are VASP's.", "check_against_measurements": {"summary": "This method failed its check, against 20 barriers for holes by photoemission on MoS₂ and WS₂ of one or more layers. A change of insulator was 1.31 eV off (root mean square), where 0.5 was allowed and predicting no change gives 1.28. The values were 1.0 eV off, and the worst, one each of TiO₂ and ZnO, 2.5 eV. Three changes of channel on silica were 0.95 eV off, against 0.57. Six conduction edges by internal photoemission were from 0.4 eV too low to 1.4 eV too high. These figures are from before hydrogen was tethered to the anions in the melt. The channel's gap, which the barrier for electrons subtracts, is unchecked, as are the density, the permittivity and the bonds.", "properties": {}}, "caveats": ["The barriers rest on the dipoles of the film's faces, which the potential and the assumed amount of hydrogen set, and the standard errors leave that out. The potential feels no long-range field, and nothing keeps a film unpolarised. So a stack's barriers are for the film's middle, between faces whose own can differ by 2 eV. An insulator that is grown on a sheet may meet it quite differently, and its screening of the sheet's gap isn't included.", "A stack has a gap if r²SCAN gives it over 0.3 eV at its one k-point. The others are averaged in, and the mean is unsound if they are the majority.", "By our own rule, a cell is partly crystallised if its cations' strongest Bragg peak is over half a perfect crystal's. Glassy ones have 0.15 to 0.4 of it, and some lie between.", "The hybrid's gaps of these glasses can miss those of real films by about 2 eV either way. Silica's is 9.9 eV against a measured 8.9 (Afanas'ev and Stesmans, 2000).", "The quick quench leaves defects in some films, such as molecules of water, or silicon with under four anions."], "this_stack": {"electron_barrier_ev": 1.523, "hole_barrier_ev": 2.462, "r2scan_gap_at_one_k_point_ev": 2.261}, "mean_of_all_stacks": {"electron_barrier_ev": 1.737, "hole_barrier_ev": 2.249, "percent_with_a_gap": 100.0}, "partly_crystallised": false, "strongest_bragg_peak_of_the_cations": 0.386, "closest_pair_across_without_hydrogen": {"atoms": "Se–O", "angstrom": 2.85}, "hydrogens_on_no_anion": 0, "quench_ps": 14.1, "structure_from_learned_potential": {"lattice_angstrom": [[11.424, 0.0, 0.0], [-5.712, 9.894, 0.0], [0.0, 0.0, 23.294]], "sites_fractional": [["W", 0.171, 0.657, 0.0751], ["Se", 0.8365, 0.3231, 0.0054], ["Se", 0.8388, 0.3249, 0.1481], ["W", 0.3383, 0.9914, 0.0762], ["Se", 0.0026, 0.6569, 0.0042], ["Se", 0.0054, 0.6573, 0.1465], ["W", 0.1715, 0.1583, 0.0757], ["Se", 0.8367, 0.8243, 0.0056], ["Se", 0.8392, 0.8246, 0.1485], ["W", 0.3373, 0.4914, 0.0752], ["Se", 0.0036, 0.1569, 0.0048], ["Se", 0.0055, 0.1587, 0.1476], ["W", 0.5049, 0.8241, 0.0767], ["Se", 0.1703, 0.4901, 0.0035], ["Se", 0.171, 0.4913, 0.1469], ["W", 0.503, 0.3237, 0.0774], ["Se", 0.1716, 0.9911, 0.0042], ["Se", 0.1704, 0.9901, 0.1467], ["W", 0.6705, 0.6591, 0.0777], ["Se", 0.3388, 0.324, 0.0041], ["Se", 0.3367, 0.3262, 0.1469], ["W", 0.8375, 0.9907, 0.0771], ["Se", 0.5055, 0.6584, 0.0046], ["Se", 0.5022, 0.6566, 0.1483], ["W", 0.6711, 0.157, 0.0776], ["Se", 0.3395, 0.8252, 0.0049], ["Se", 0.3367, 0.8232, 0.1467], ["W", 0.8381, 0.4906, 0.0766], ["Se", 0.5064, 0.159, 0.0063], ["Se", 0.5034, 0.1572, 0.1488], ["W", 0.0041, 0.824, 0.0759], ["Se", 0.6694, 0.4911, 0.0078], ["Se", 0.6715, 0.4916, 0.1486], ["W", 0.0045, 0.3245, 0.0759], ["Se", 0.6714, 0.991, 0.0059], ["Se", 0.6708, 0.9902, 0.1488], ["O", 0.9884, 0.6588, 0.5913], ["Zr", 0.3316, 0.2522, 0.6554], ["Sc", 0.3298, 0.5713, 0.3704], ["Sc", 0.469, 0.7728, 0.7496], ["O", 0.4213, 0.3208, 0.7354], ["O", 0.7741, 0.4107, 0.7899], ["O", 0.1697, 0.0079, 0.4886], ["Sc", 0.324, 0.7242, 0.5962], ["O", 0.2951, 0.4094, 0.669], ["O", 0.8958, 0.429, 0.4665], ["Sc", 0.2048, 0.46, 0.5107], ["O", 0.9522, 0.0125, 0.4417], ["O", 0.6515, 0.3704, 0.4133], ["Sc", 0.0088, 0.1839, 0.7612], ["O", 0.152, 0.2537, 0.4932], ["Sc", 0.1405, 0.7497, 0.816], ["Sc", 0.0351, 0.8807, 0.417], ["Sc", 0.7254, 0.0081, 0.8229], ["O", 0.1698, 0.1581, 0.5925], ["O", 0.2493, 0.0009, 0.8099], ["Zr", 0.5281, 0.5977, 0.515], ["O", 0.9239, 0.0461, 0.8545], ["Sc", 0.4886, 0.4193, 0.4065], ["Sc", 0.4795, 0.5801, 0.6511], ["Zr", 0.1528, 0.1984, 0.4084], ["O", 0.7129, 0.0637, 0.6594], ["O", 0.7386, 0.4203, 0.9004], ["O", 0.4872, 0.5936, 0.7368], ["Sc", 0.373, 0.2252, 0.8137], ["O", 0.492, 0.7669, 0.661], ["O", 0.7101, 0.647, 0.8887], ["O", 0.982, 0.8868, 0.5746], ["O", 0.7066, 0.4058, 0.2896], ["O", 0.9367, 0.3988, 0.6784], ["O", 0.5455, 0.2101, 0.7762], ["Zr", 0.8181, 0.5592, 0.4464], ["O", 0.4818, 0.4032, 0.5346], ["Sc", 0.2646, 0.0374, 0.3074], ["O", 0.1306, 0.0395, 0.3619], ["O", 0.56, 0.9757, 0.772], ["O", 0.2138, 0.0775, 0.6927], ["O", 0.3767, 0.5007, 0.4529], ["O", 0.1764, 0.6326, 0.5303], ["O", 0.6046, 0.7805, 0.4722], ["O", 0.312, 0.8786, 0.2847], ["Sc", 0.83, 0.5984, 0.3099], ["Sc", 0.0117, 0.6217, 0.6746], ["O", 0.3314, 0.8942, 0.4922], ["O", 0.938, 0.5616, 0.3681], ["O", 0.7702, 0.2885, 0.5627], ["Sc", 0.8681, 0.767, 0.7352], ["O", 0.3664, 0.6223, 0.8157], ["O", 0.1532, 0.5444, 0.3281], ["Sc", 0.8298, 0.579, 0.8463], ["Sc", 0.0682, 0.9935, 0.8187], ["O", 0.7303, 0.0786, 0.4741], ["Sc", 0.6131, 0.1285, 0.7113], ["O", 0.031, 0.6094, 0.7579], ["O", 0.8622, 0.0491, 0.5764], ["Zr", 0.6329, 0.2407, 0.3355], ["O", 0.3885, 0.7608, 0.4055], ["O", 0.433, 0.7161, 0.2964], ["Sc", 0.709, 0.2412, 0.4704], ["O", 0.8467, 0.7284, 0.3829], ["O", 0.012, 0.7217, 0.4721], ["O", 0.1895, 0.8476, 0.3839], ["O", 0.9656, 0.9835, 0.7488], ["O", 0.0465, 0.8181, 0.6911], ["Sc", 0.6747, 0.7414, 0.3979], ["O", 0.2997, 0.8178, 0.8723], ["O", 0.6279, 0.0702, 0.8742], ["O", 0.8414, 0.1987, 0.7847], ["O", 0.2956, 0.3584, 0.3532], ["O", 0.2621, 0.1755, 0.2591], ["O", 0.0451, 0.3762, 0.5758], ["O", 0.6505, 0.5827, 0.4526], ["O", 0.0065, 0.1924, 0.6737], ["O", 0.7163, 0.6, 0.7792], ["O", 0.5354, 0.587, 0.3555], ["Sc", 0.1285, 0.7027, 0.3178], ["O", 0.451, 0.0327, 0.6673], ["Zr", 0.8642, 0.2092, 0.6142], ["O", 0.7894, 0.2447, 0.3819], ["O", 0.8156, 0.8412, 0.6633], ["O", 0.5986, 0.0759, 0.2894], ["O", 0.8085, 0.593, 0.6793], ["O", 0.5155, 0.1556, 0.5033], ["Zr", 0.66, 0.2603, 0.8543], ["Zr", 0.5106, 0.9088, 0.3348], ["O", 0.3058, 0.8308, 0.7584], ["O", 0.9948, 0.714, 0.2713], ["Sc", 0.2587, 0.926, 0.695], ["O", 0.9766, 0.7864, 0.8201], ["O", 0.4354, 0.422, 0.8351], ["Sc", 0.1174, 0.8317, 0.5451], ["Sc", 0.1259, 0.4207, 0.6632], ["Sc", 0.0147, 0.0566, 0.5279], ["O", 0.6619, 0.3041, 0.6676], ["Sc", 0.9959, 0.4175, 0.3846], ["Sc", 0.3745, 0.0594, 0.4366], ["O", 0.1822, 0.208, 0.8021], ["Sc", 0.9491, 0.4135, 0.7682], ["O", 0.3481, 0.2321, 0.4386], ["O", 0.7702, 0.5219, 0.5374], ["Sc", 0.316, 0.43, 0.771], ["O", 0.1193, 0.3939, 0.7559], ["Sc", 0.6753, 0.889, 0.6175], ["O", 0.5214, 0.8997, 0.5635], ["Sc", 0.5754, 0.6228, 0.8242], ["O", 0.4176, 0.1919, 0.5942], ["O", 0.1627, 0.5151, 0.4346], ["O", 0.6428, 0.8159, 0.8013], ["Zr", 0.6365, 0.4204, 0.7237], ["Zr", 0.4191, 0.98, 0.8321], ["Sc", 0.8268, 0.6996, 0.6053], ["Sc", 0.0201, 0.0076, 0.6566], ["O", 0.2601, 0.872, 0.6055], ["Sc", 0.317, 0.2216, 0.5241], ["Sc", 0.2113, 0.7198, 0.4484], ["Sc", 0.6165, 0.3588, 0.5836], ["Sc", 0.5354, 0.9108, 0.4741], ["O", 0.1932, 0.619, 0.6575], ["Sc", 0.8278, 0.0858, 0.4033], ["O", 0.6855, 0.9149, 0.3619], ["O", 0.3661, 0.573, 0.5684], ["Sc", 0.4428, 0.026, 0.5785], ["O", 0.46, 0.166, 0.876], ["O", 0.6412, 0.6929, 0.5872], ["O", 0.5246, 0.0293, 0.4042], ["Sc", 0.9498, 0.4889, 0.5485], ["O", 0.4265, 0.1577, 0.3488], ["O", 0.5465, 0.4425, 0.6456], ["O", 0.0139, 0.5656, 0.862], ["O", 0.0156, 0.2449, 0.3815], ["H", 0.4946, 0.6858, 0.2849], ["H", 0.3334, 0.8702, 0.245], ["H", 0.2944, 0.3223, 0.3149], ["H", 0.1824, 0.162, 0.2393], ["H", 0.324, 0.6447, 0.8465], ["H", 0.0258, 0.55, 0.9017], ["H", 0.9518, 0.0984, 0.8896], ["H", 0.6721, 0.5893, 0.9219]]}, "structure_after_r2scan": {"lattice_angstrom": [[11.424, 0.0, 0.0], [-5.712, 9.894, 0.0], [0.0, 0.0, 23.294]], "sites_fractional": [["W", 0.2342, 0.6942, 0.0789], ["Se", 0.8988, 0.3612, 0.0085], ["Se", 0.9002, 0.3612, 0.1525], ["W", 0.4007, 0.0279, 0.0798], ["Se", 0.066, 0.6942, 0.0083], ["Se", 0.0694, 0.6946, 0.1511], ["W", 0.2343, 0.1949, 0.0802], ["Se", 0.8988, 0.8601, 0.0086], ["Se", 0.9013, 0.8621, 0.1529], ["W", 0.3993, 0.527, 0.08], ["Se", 0.0662, 0.1939, 0.0086], ["Se", 0.066, 0.1952, 0.151], ["W", 0.5673, 0.862, 0.0805], ["Se", 0.2332, 0.5269, 0.0075], ["Se", 0.2329, 0.528, 0.1516], ["W", 0.5664, 0.3612, 0.081], ["Se", 0.233, 0.0274, 0.0083], ["Se", 0.2333, 0.0264, 0.1515], ["W", 0.7337, 0.6959, 0.0817], ["Se", 0.401, 0.3609, 0.0081], ["Se", 0.4, 0.3619, 0.1522], ["W", 0.8992, 0.0268, 0.0804], ["Se", 0.567, 0.6951, 0.0093], ["Se", 0.565, 0.694, 0.1524], ["W", 0.7332, 0.1945, 0.0808], ["Se", 0.4019, 0.8623, 0.0077], ["Se", 0.3995, 0.8605, 0.1509], ["W", 0.9004, 0.5279, 0.0809], ["Se", 0.5675, 0.1955, 0.0089], ["Se", 0.566, 0.194, 0.1526], ["W", 0.066, 0.8605, 0.0802], ["Se", 0.7335, 0.5296, 0.0111], ["Se", 0.7338, 0.5284, 0.1531], ["W", 0.0662, 0.3619, 0.0798], ["Se", 0.7336, 0.0282, 0.0086], ["Se", 0.7335, 0.0278, 0.1526], ["O", 0.9756, 0.6503, 0.5911], ["Zr", 0.3168, 0.2417, 0.6543], ["Sc", 0.3129, 0.5602, 0.3684], ["Sc", 0.4505, 0.7618, 0.7485], ["O", 0.4041, 0.3087, 0.7346], ["O", 0.7579, 0.399, 0.792], ["O", 0.156, 0.9971, 0.4872], ["Sc", 0.3076, 0.7128, 0.5947], ["O", 0.2795, 0.3986, 0.6686], ["O", 0.8795, 0.4186, 0.4657], ["Sc", 0.1893, 0.4474, 0.509], ["O", 0.939, 0.0025, 0.4397], ["O", 0.636, 0.3612, 0.4122], ["Sc", 0.9905, 0.1705, 0.7592], ["O", 0.1377, 0.2424, 0.4913], ["Sc", 0.1229, 0.7396, 0.8147], ["Sc", 0.0195, 0.869, 0.4155], ["Sc", 0.707, 0.9967, 0.8217], ["O", 0.1578, 0.1508, 0.5906], ["O", 0.2317, 0.989, 0.8086], ["Zr", 0.5128, 0.5875, 0.514], ["O", 0.9104, 0.0424, 0.8501], ["Sc", 0.4733, 0.4094, 0.4051], ["Sc", 0.4637, 0.5696, 0.6502], ["Zr", 0.1383, 0.1888, 0.4065], ["O", 0.6956, 0.054, 0.6567], ["O", 0.7195, 0.4093, 0.9024], ["O", 0.4693, 0.5814, 0.736], ["Sc", 0.3558, 0.2135, 0.813], ["O", 0.4772, 0.7572, 0.6603], ["O", 0.6923, 0.6381, 0.8882], ["O", 0.9704, 0.8788, 0.5743], ["O", 0.6909, 0.395, 0.2889], ["O", 0.92, 0.3878, 0.6743], ["O", 0.5285, 0.2001, 0.7768], ["Zr", 0.8029, 0.5494, 0.4457], ["O", 0.4697, 0.3936, 0.5339], ["Sc", 0.2536, 0.0443, 0.3007], ["O", 0.1228, 0.0297, 0.3608], ["O", 0.5423, 0.9641, 0.7719], ["O", 0.1968, 0.0669, 0.691], ["O", 0.3616, 0.4897, 0.4527], ["O", 0.1589, 0.6202, 0.5294], ["O", 0.5875, 0.7696, 0.4715], ["O", 0.2932, 0.8763, 0.2839], ["Sc", 0.8124, 0.5876, 0.3102], ["Sc", 0.9989, 0.6134, 0.6747], ["O", 0.3131, 0.8802, 0.4914], ["O", 0.9224, 0.5522, 0.3676], ["O", 0.7518, 0.2781, 0.5615], ["Sc", 0.8516, 0.7558, 0.7343], ["O", 0.3504, 0.6114, 0.8152], ["O", 0.1377, 0.5376, 0.3276], ["Sc", 0.8122, 0.5681, 0.8474], ["Sc", 0.0512, 0.982, 0.8161], ["O", 0.7118, 0.068, 0.4725], ["Sc", 0.6001, 0.1187, 0.7122], ["O", 0.0154, 0.5917, 0.7585], ["O", 0.848, 0.0381, 0.5746], ["Zr", 0.6172, 0.2305, 0.3342], ["O", 0.3733, 0.7498, 0.4046], ["O", 0.4144, 0.7066, 0.2945], ["Sc", 0.6906, 0.2309, 0.4695], ["O", 0.8308, 0.7182, 0.3824], ["O", 0.9951, 0.7115, 0.4719], ["O", 0.1715, 0.8316, 0.3849], ["O", 0.9499, 0.9725, 0.746], ["O", 0.0339, 0.8051, 0.6931], ["Sc", 0.6588, 0.7321, 0.3969], ["O", 0.2833, 0.8069, 0.8719], ["O", 0.6128, 0.0603, 0.8743], ["O", 0.8181, 0.1811, 0.7786], ["O", 0.2796, 0.3518, 0.3533], ["O", 0.2504, 0.1972, 0.2635], ["O", 0.0294, 0.3638, 0.5736], ["O", 0.6347, 0.573, 0.4515], ["O", 0.9902, 0.181, 0.6712], ["O", 0.6989, 0.5883, 0.7787], ["O", 0.52, 0.5784, 0.3545], ["Sc", 0.1127, 0.6957, 0.3159], ["O", 0.4375, 0.0243, 0.6674], ["Zr", 0.8477, 0.1983, 0.6117], ["O", 0.773, 0.2339, 0.3813], ["O", 0.8018, 0.8314, 0.6614], ["O", 0.5821, 0.0653, 0.2879], ["O", 0.7942, 0.5831, 0.6785], ["O", 0.4947, 0.1401, 0.5012], ["Zr", 0.6396, 0.2493, 0.8565], ["Zr", 0.4938, 0.8988, 0.3335], ["O", 0.2903, 0.8198, 0.7577], ["O", 0.9747, 0.7026, 0.2705], ["Sc", 0.245, 0.9179, 0.6946], ["O", 0.9579, 0.7763, 0.817], ["O", 0.4185, 0.4106, 0.8337], ["Sc", 0.1047, 0.8223, 0.5438], ["Sc", 0.11, 0.4077, 0.6607], ["Sc", 0.0018, 0.047, 0.5261], ["O", 0.6479, 0.2946, 0.669], ["Sc", 0.9796, 0.4075, 0.3831], ["Sc", 0.3514, 0.0443, 0.4343], ["O", 0.166, 0.1969, 0.7995], ["Sc", 0.9242, 0.394, 0.7622], ["O", 0.3335, 0.2222, 0.4371], ["O", 0.7568, 0.5141, 0.537], ["Sc", 0.2968, 0.4169, 0.7699], ["O", 0.0985, 0.3793, 0.7538], ["Sc", 0.6598, 0.8785, 0.616], ["O", 0.5054, 0.8876, 0.5623], ["Sc", 0.5569, 0.612, 0.8232], ["O", 0.4068, 0.1836, 0.5938], ["O", 0.1466, 0.5031, 0.4333], ["O", 0.627, 0.8051, 0.7987], ["Zr", 0.6195, 0.4103, 0.7244], ["Zr", 0.4024, 0.9691, 0.8326], ["Sc", 0.8134, 0.6905, 0.6041], ["Sc", 0.0042, 0.9995, 0.6545], ["O", 0.247, 0.863, 0.6051], ["Sc", 0.3062, 0.2118, 0.523], ["Sc", 0.1948, 0.7077, 0.4468], ["Sc", 0.604, 0.3519, 0.5847], ["Sc", 0.5175, 0.8999, 0.4725], ["O", 0.178, 0.6068, 0.6563], ["Sc", 0.8126, 0.0768, 0.4022], ["O", 0.6675, 0.9054, 0.3616], ["O", 0.3498, 0.5614, 0.5676], ["Sc", 0.4306, 0.0164, 0.5787], ["O", 0.4399, 0.1532, 0.8768], ["O", 0.6258, 0.6818, 0.5865], ["O", 0.504, 0.0189, 0.4019], ["Sc", 0.9365, 0.4804, 0.5476], ["O", 0.412, 0.1538, 0.3453], ["O", 0.5313, 0.4328, 0.6459], ["O", 0.9968, 0.5736, 0.8678], ["O", 1.0, 0.2353, 0.3805], ["H", 0.4756, 0.6767, 0.2817], ["H", 0.3198, 0.8701, 0.2449], ["H", 0.2773, 0.3132, 0.3144], ["H", 0.1837, 0.1955, 0.2376], ["H", 0.3091, 0.6348, 0.8462], ["H", 0.0159, 0.5628, 0.907], ["H", 0.9427, 0.1011, 0.8833], ["H", 0.6554, 0.585, 0.9225]]}, "definitions": "The barrier for holes is the channel's valence edge less the insulator's, and that for electrons is the insulator's conduction edge less the channel's. By our own rule, the glass's valence edge passes over one filled level for every 20 anions, which in oxides usually puts it 0.2 to 0.7 eV under the highest, and with nitrogen can put it further. Its conduction edge passes over up to as many empty levels that are spread over fewer than ten atoms.", "run_times": ["r²SCAN and HSE06 on the channel in our DFT code, 2 runs (3 to 12 atoms): 24 to 45 s each on 16 vCPUs (AMD EPYC, Intel Xeon).", "melt, quench and vibrations of the glass with PET-MAD, 6 runs (104 atoms): 4,457 to 4,699 s each on 4 vCPUs (AMD EPYC).", "r²SCAN relaxation of the glass in our DFT code, 6 runs (104 atoms): 127 to 470 s each on 16 vCPUs (AMD EPYC, Intel Xeon).", "levels of the glass in our DFT code, once with HSE06 and twice with dielectric-dependent PBE0, 6 runs (104 atoms): 220 to 714 s each on 16 vCPUs (AMD EPYC, Intel Xeon).", "melt and quench of the film with PET-MAD, 16 runs (142 atoms): 1,875 to 2,496 s each on 4 vCPUs (AMD EPYC).", "relaxation of the sheet on the film with PET-MAD and D3, 16 runs (178 atoms): 267 to 753 s each on 4 vCPUs (AMD EPYC, Intel Xeon).", "r²SCAN+rVV10 relaxation of the stack in our DFT code, 16 runs (178 atoms): 90 to 401 s each on 16 vCPUs (AMD EPYC, Intel Xeon)."]}